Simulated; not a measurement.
{"formula": "C12H9Ag3As2N2O12", "space_group": "P-1", "property": "band gap under pressure", "method": {"name": "r²SCAN+rVV10, from cells of slightly less and more volume with the shape and atoms relaxed, at 0 K", "program": "dft", "known_error": "In our tests of r²SCAN on nine mostly stiff crystals without moments, the gap's dE/d ln V was on average 1.0 eV from the measured one and its dE/dP 7 meV per GPa, though a soft crystal's error per GPa can be many times that."}, "notes": ["Its molecules, chains or layers are only weakly bound to one another, so the modulus, and any slope per GPa, is rough.", "The remaining notes are on the crystal's structure and ground state.", "r²SCAN+rVV10 puts Cu's and Ag's filled d levels too high, so such a compound's gap is typically 0.6 to 1.1 eV too narrow, and can close."], "structure": {"cell": {"a": 6.477, "b": 8.326, "c": 17.148, "alpha": 78.27, "beta": 88.13, "gamma": 79.66}, "sites": [["Ag", "2i", 0.0265, 0.2231, 0.4925], ["Ag", "2i", 0.237, 0.4895, 0.5964], ["Ag", "2i", 0.3299, 0.9179, 0.4412], ["C", "2i", 0.2151, 0.3804, 0.1711], ["C", "2i", 0.2197, 0.3958, 0.2507], ["C", "2i", 0.2156, 0.5193, 0.1078], ["C", "2i", 0.2283, 0.5499, 0.2669], ["C", "2i", 0.2228, 0.6742, 0.1268], ["C", "2i", 0.231, 0.689, 0.2051], ["C", "2i", 0.262, 0.9226, 0.7361], ["C", "2i", 0.2672, 0.0793, 0.7495], ["C", "2i", 0.2792, 0.1011, 0.8279], ["C", "2i", 0.2732, 0.7858, 0.8001], ["C", "2i", 0.2858, 0.8069, 0.8772], ["C", "2i", 0.287, 0.9652, 0.8932], ["As", "2i", 0.2303, 0.8839, 0.6315], ["As", "2i", 0.2416, 0.5851, 0.3729], ["O", "2i", 0.0013, 0.6722, 0.3996], ["O", "2i", 0.0255, 0.1187, 0.3846], ["O", "2i", 0.2075, 0.2042, 0.0837], ["O", "2i", 0.2118, 0.5117, 0.0314], ["O", "2i", 0.2328, 0.0977, 0.2098], ["O", "2i", 0.2685, 0.3821, 0.7836], ["O", "2i", 0.289, 0.286, 0.9108], ["O", "2i", 0.2956, 0.9774, 0.9689], ["O", "2i", 0.298, 0.3931, 0.4381], ["O", "2i", 0.3258, 0.0257, 0.562], ["O", "2i", 0.3699, 0.6907, 0.6316], ["O", "2i", 0.4252, 0.6984, 0.3798], ["N", "2i", 0.2185, 0.2178, 0.1548], ["N", "2i", 0.2789, 0.2658, 0.8407], ["H", "2i", 0.2145, 0.2867, 0.2973], ["H", "2i", 0.2048, 0.3955, 0.0286], ["H", "2i", 0.2249, 0.7802, 0.0783], ["H", "2i", 0.2399, 0.8095, 0.2186], ["H", "2i", 0.2619, 0.1857, 0.7009], ["H", "2i", 0.2732, 0.6621, 0.7888], ["H", "2i", 0.293, 0.7029, 0.9272], ["H", "2i", 0.2977, 0.0949, 0.9702], ["H", "2i", 0.4365, 0.3344, 0.4174]], "relaxed_in": "r²SCAN+rVV10", "starting_structure": "a measured one from the Crystallography Open Database"}, "values": {"gap_slope_with_pressure_meV_per_GPa": -73.3, "gap_slope_with_log_volume_eV": 1.85, "least_direct_gap_slope_with_log_volume_eV": 2.26, "hydrostatic_bulk_modulus_GPa": 25.3}, "ground_state": {"method": "r²SCAN+rVV10", "program": "dft", "energy_above_hull_meV_per_atom": 417, "band_gap_eV": 1.04, "magnetic_order": "none"}, "notes_on_the_results": {"notes": ["With 2% less and more volume (steps of 0.02 in ln V), and the shape and atoms relaxed, the pressure changes by +0.54 and −0.47 GPa, which is a bulk modulus of 25.3 GPa. Each 1% of volume changes a by 0.39%, b by 0.30% and c by 0.22%, and the angles too.", "The r²SCAN+rVV10 gap changes by −38 meV when squeezed and by +36 meV when stretched, so dE/d ln V is 1.85 eV and dE/dP is −73.3 meV per GPa.", "The least direct gap changes by −47 meV when squeezed and by +44 meV when stretched, so its dE/d ln V is 2.26 eV and its dE/dP is −89.2 meV per GPa."]}, "run_times": {"this_property": ["r²SCAN+rVV10 relaxation in a fixed cell, 11 runs (80 atoms, 48 k-points): from 27 s (1 step) to 1.9 min (10 steps) on 16 vCPUs (AMD EPYC), summing to 15 min.", "r²SCAN+rVV10 single point with band energies, 3 runs (80 atoms, 12 k-points, bands at 51 k-points): 23 to 27 s each on 16 vCPUs (AMD EPYC), summing to 77 s.", "Together these used 4.4 vCPU-hours."]}}